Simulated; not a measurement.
{"molecule": "MgMe(OH)", "what": "The cross section and rate for the ionisation of hydroxo(methyl)magnesium by electrons, with its polarisability, in the gas", "formula": "CH4MgO", "ligands": {"Me": "methyl", "OH": "hydroxo"}, "about": "Each species is calculated as one molecule in vacuum, in its lowest form found. Molecules are chosen to fill series, and some have never been made.", "series": ["The ions of MMe(OH), in the gas", "The ions of Mg(OH)X, in the gas", "The ions of MgMeX, in the gas", "The ions of MgMe₂₋ₙ(OH)ₙ, in the gas"], "method": {"structure": "The lowest form found of the neutral, a singlet, from starts that the learned potential OrbMol-v2 proposed. It was relaxed in ωB97X-D3(BJ), in PySCF.", "cross_section": "The binary-encounter-Bethe (BEB) model of Kim and Rudd (Phys. Rev. A 50, 3954), a formula with no fitted constant, on the binding and kinetic energies of Hartree–Fock orbitals from PySCF 2.15.1. Those are in def2-TZVP. The level with the largest share (98%) of the orbital that ωB97X-D3(BJ)'s ion lacks is moved to ωB97M-V's vertical ionisation energy, as is any that lies above that, and the others keep Hartree–Fock's energies, which are often too deep. The rates depend strongly on those levels, so they're rougher than the peak. It's the total over all the ions that a collision gives, but leaves out excitation followed by autoionisation. Orbitals of like energies are listed together. Atoms beyond Ne have that basis uncontracted, and SBKJC core potentials, after Huo and Kim (Chem. Phys. Lett. 319, 576). Ionisation from those cores is left out.", "on_G₀W₀'s_levels": "The same sum, on ωB97X-D3(BJ)'s orbitals in that basis, with their binding energies from PySCF's G₀W₀ (density-fitted, by analytic continuation), and with no level moved. Each estimates a band of the photoelectron spectrum, without spin–orbit coupling, though beyond about 20 eV a real band often breaks up into satellites. Levels that DFT puts deeper than 40 eV only keep DFT's energies, and are marked so. A level's make-up is Löwdin's, in the free atoms' orbitals.", "dipole_and_polarisability": "ωB97M-V without its VV10 term, in PySCF, with all electrons in x2c-TZVPPall and diffuse functions. The polarisability is the electronic part alone, from the dipole in small static fields."}, "checks_against_measurements": ["On 13 measured peak cross sections of main-group molecules (etchants, CO2 and halides of Si, Ga, Ge and Sn), BEB on Hartree–Fock's levels is off by a mean of 1.54 Å² (20.6%), and it misses the limits that were set beforehand (20% in values, 50% in their differences, and 85% of those with the right sign). Its mean signed error is -9.8%, and its largest is 3.71 Å². Its differences between related molecules are 38% off, and 10 of the 11 that are clearly not zero have the right sign. On those 13, BEB on G₀W₀'s levels is off by 22.7%, and misses the limits too. On 7 more (alcohols, oxides of nitrogen and C2H2), which are too few to judge, the two are off by 12.5% and 20.6%, or 16.1% and 19.5% with a rough value for SiMe4.", "The rates, and the cross sections away from the peak, aren't checked.", "On 240 measured photoelectron bands up to 20 eV, of 50 small closed-shell molecules with no metal (matched in order), G₀W₀ is off by a mean of 0.24 eV (1.6%) and at most 1.0 eV, which passes the limit of 3% that was set beforehand. On 58 measured first bands of closed shells, many with heavy atoms, G₀W₀ is off by a mean of 0.15 eV (1.3%) and at most 0.5 eV, which passes the limit of 3% that was set beforehand. Radicals' aren't checked.", "On 16 measured polarisabilities (of hydrides, halides, three metallocenes and OsO4), ωB97M-V is off by a mean of 0.31 Å³ (3.6%), which passes the limit of 6% that was set beforehand, as do its trends. It had no case like this one, so this counts as unchecked."], "vertical_ionisation_energy_eV": {"ωB97M-V": 9.83, "PBE0-D3(BJ)": 9.54, "r²SCAN-D4": 9.27, "B2GP-PLYP-D3(BJ)": 9.7, "CCSD(T)": 9.74}, "Hartree–Fock_orbitals_[binding_eV,kinetic_eV,electrons]": [[10.1, 23.0, 2, "moved to the ionisation energy"], [12.0, 55.4, 4], [14.0, 24.8, 4], [17.1, 50.2, 2], [24.1, 32.0, 2], [33.6, 72.7, 2], [304.1, 435.9, 2], [557.3, 794.4, 2]], "BEB_cross_section_Å²": {"10 eV": 0.0271, "12 eV": 0.366, "15 eV": 1.32, "20 eV": 3.13, "30 eV": 5.49, "50 eV": 7.3, "70 eV": 7.64, "100 eV": 7.37, "200 eV": 5.8, "500 eV": 3.39, "1000 eV": 2.05}, "its_peak": {"eV": 71, "Å²": 7.64}, "BEB_rate_coefficient_for_Maxwellian_electrons_m³_per_s": {"kT = 2 eV": {"value": 2.2e-16, "with_the_methods'_highest_and_lowest_ionisation_energies": [2.2e-16, 2.9e-16]}, "kT = 3 eV": {"value": 1.8e-15, "with_the_methods'_highest_and_lowest_ionisation_energies": [1.8e-15, 2.1e-15]}, "kT = 5 eV": {"value": 1.1e-14, "with_the_methods'_highest_and_lowest_ionisation_energies": [1.1e-14, 1.2e-14]}, "kT = 10 eV": {"value": 5.6e-14, "with_the_methods'_highest_and_lowest_ionisation_energies": [5.6e-14, 5.9e-14]}}, "on_G₀W₀'s_levels": {"G₀W₀_levels_[binding_eV,kinetic_eV,electrons,make-up]": [[9.8, 23.8, 2, "80% C 2p"], [10.8, 55.9, 4, "98% O 2p"], [13.4, 25.2, 4, "59% C 2p, 39% H 1s"], [16.0, 51.4, 2, "76% O 2p"], [21.3, 32.9, 2, "53% C 2s, 43% H 1s"], [29.2, 73.4, 2, "78% O 2s"], [278.2, 435.6, 2, "100% C 1s", "DFT's"], [521.0, 793.9, 2, "100% O 1s", "DFT's"]], "BEB_cross_section_Å²": {"10 eV": 0.0339, "12 eV": 0.553, "15 eV": 1.7, "20 eV": 3.69, "30 eV": 6.24, "50 eV": 8.13, "70 eV": 8.43, "100 eV": 8.09, "200 eV": 6.33, "500 eV": 3.68, "1000 eV": 2.22}, "its_peak": {"eV": 69, "Å²": 8.43}, "BEB_rate_coefficient_for_Maxwellian_electrons_m³_per_s": {"kT = 2 eV": 2.8e-16, "kT = 3 eV": 2.2e-15, "kT = 5 eV": 1.3e-14, "kT = 10 eV": 6.5e-14}, "agreement": "Its first level, at 9.79 eV, is within 1% of ωB97M-V's vertical ionisation energy. Its peak is 10% above that on Hartree–Fock's levels, and its rate at kT = 3 eV is 24% above theirs."}, "in_ωB97M-V": {"dipole_moment_D": 0.1, "mean_polarisability_Å³": 6.42}, "atoms_in_ωB97X-D3(BJ)_Å": "Mg 0.000 0.000 0.000; C 0.378 0.009 -2.038; H -0.547 -0.049 -2.621; H 1.002 -0.839 -2.338; H 0.899 0.920 -2.350; O -0.332 -0.001 1.739; H -0.472 -0.026 2.675", "run_times": ["ωB97X-D3(BJ) relaxations of a neutral species, with its vibrations, and its single points in four functionals and with spin–orbit coupling, and its ions at that structure, its Hartree–Fock orbitals and its dipole in small fields, in PySCF (7 atoms): 135 s on 4 vCPUs (AMD EPYC).", "ωB97X-D3(BJ) single points of a neutral and its cation, with the neutral's Hartree–Fock orbitals and G0W0 levels, in PySCF (7 atoms): 14 s on 4 vCPUs (Intel Xeon)."]}